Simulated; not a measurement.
{"formula": "Cs2Na2P2S6", "space_group": "C2/m", "property": "effective masses", "method": {"name": "r²SCAN+rVV10 without spin–orbit coupling or phonons, as the bare bands' conductivity masses, averaged over each edge's carriers at 300 K", "program": "The DFT code and BoltzTraP2 26.3.1", "known_error": "In our tests against HSE06 with spin–orbit coupling, r²SCAN's mean masses were 8% off for the electrons of 12 semiconductors and 13% off for the holes of nine, which were mostly too light."}, "notes": ["A carrier's mass is the harmonic mean over directions.", "The distance to the next band is the least at one k-point, among the states within 0.1 eV of the edge.", "Coordinates of k are in the reciprocal axes of the conventional cell.", "The remaining notes are on the crystal's structure and ground state.", "The gap in r²SCAN+rVV10 is typically 20 to 30% too narrow, by our tests."], "structure": {"cell": {"a": 12.521, "b": 7.409, "c": 7.813, "beta": 98.24}, "sites": [["Cs", "4i", 0.16, 0, 0.3733], ["Na", "4g", 0, 0.2911, 0], ["P", "4i", 0.4815, 0, 0.353], ["S", "4i", 0.3747, 0, 0.7411], ["S", "8j", 0.1024, 0.2704, 0.7145]], "relaxed_in": "r²SCAN+rVV10", "starting_structure": "a calculated one from the Alexandria database"}, "values": {"electron_mass_mₑ": 0.71, "electron_masses_by_direction_mₑ": {"along b": 0.49, "at 10° from the normal to the ab plane": 0.79, "at 10° from a": 1.1}, "electron_density_of_states_mass_mₑ": 0.72, "effective_density_of_conduction_states_at_300_K_per_cm3": 1.5e+19, "conduction_bottom_at": "zone-boundary point k = (0, 0, 0.5)", "distance_to_the_next_conduction_band_eV": 0.56, "hole_mass_mₑ": 1.6, "hole_masses_by_direction_mₑ": {"along b": 0.92, "along a": 1.4, "normal to the ab plane": 21}, "hole_density_of_states_mass_mₑ": 2.3, "effective_density_of_valence_states_at_300_K_per_cm3": 8.8e+19, "valence_top_at": "Γ", "distance_to_the_next_valence_band_eV": 0.22}, "ground_state": {"method": "r²SCAN+rVV10", "program": "dft", "energy_above_hull_meV_per_atom": 64, "magnetic_order": "none"}, "run_times": {"this_property": ["r²SCAN+rVV10 single point with band energies, 5 runs (12 atoms, 30 k-points): from 8 s (bands at 53 k-points) to 31 s (bands at 320 k-points) on 16 vCPUs, summing to 86 s.", "BoltzTraP2, band interpolation and Boltzmann transport (12 atoms, 3 bands, 510 irreducible k-points): 4 s on 4 vCPUs (AMD EPYC).", "Together these used 23 vCPU-minutes."]}}